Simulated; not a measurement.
{"subject": "Segregation of S in place of Co to the coincidence interface of B20 CoSi(001) with Ru(0001)", "series": ["Guests in place of Co at the coincidence interface of B20 CoSi(001) with Ru(0001), in which the guest changes", "S in place of Co at the interfaces of CoSi (B20), in which the other material or the faces that meet changes"], "method": "Plane-wave PAW r²SCAN, at a cutoff of 510 eV, with no spin–orbit coupling, zero-point energy or entropy. The periodic cell has 180 sites and one guest for every 0.96 nm² of the interface, 9.8 Å from its images. Its size is fixed, and its second interface, whose atoms are held, is 13.6 Å away across the CoSi. The learned potential PET-MAD proposed forms at the interface from 69 starts. r²SCAN relaxed 6 of those forms, mostly the likeliest to be lowest. The perfect crystal, in a cell of 128 sites, was searched likewise. Throughout, the perfect crystal included, the guest replaces one Co atom. It may prefer another sort of site, which isn't compared here. A guest beside a vacancy wasn't tried, and a large one may lie lower there. Nor was it tried on the sites of the Ru or inside that, where it may lie lower. Relaxations ran to 0.015 eV/Å, looser than the program's default, on 4 k-points with a Gaussian smearing of 0.25 eV. Each energy is a single point on 26 k-points, at a smearing of 0.15 eV, with a search for lower electronic states, extrapolated to no smearing. In those the program solves a few k-points and interpolates to the rest, which isn't its default, and the search's trials take a coarser mesh. The other cells' meshes are about as dense. The other methods are such single points on r²SCAN's lowest structures, scaled to their own volume of CoSi: PBEsol (390 eV, lengths × 1.0007) and RPBE (390 eV, lengths × 1.0174). Neighbours are an element's atoms up to 1.25 times as far as its nearest. A segregation energy is a form's energy less that of the guest's lowest form in the perfect crystal, so a negative one means that the interface binds it. The perfect crystal's lowest form was also relaxed in r²SCAN in a cell of 432 sites. That changes its lowest energy by -0.16 eV in r²SCAN, and the segregation energies count from there. PBEsol and RPBE take r²SCAN's change. Whether the guest would dissolve or precipitate isn't tested.", "known_errors": "In our tests on 6 cases at interfaces, twice the area moved the lowest segregation energy by 0.04 eV on average (8% of the mean size, and at most 0.11 eV), and the change in the work of separation by 0.07 eV on average (8% of the mean size, and at most 0.18 eV). Harder searches on other potentials found a form over 0.05 eV lower, in the bulk or at the interface, in none of 20 random cases, and on the faces in 4 of 20. None of those tests had a compound wire or SiO2. ", "lab_check": "Too few measurements could be compared to pass or fail our segregation energies at interfaces. Against the only one, a loosely measured enthalpy at Al's interface with Al₂O₃, r²SCAN bound the guest too weakly, by 57% of the measured size.", "clean_interface": {"method": "r²SCAN", "surface_cells_of_wire_and_partner": [5, 15], "angle_between_their_shortest_lattice_vectors_deg": 11.6, "wire_strain_percent": 0, "partner_principal_strains_percent": [2.5, -1.4], "wire_thickness_A": 13.6, "partner_thickness_A": 8.5, "wire_atoms_in_a_full_layer": 20, "wire_atoms_added_at_the_interface": 0, "wires_outer_layers": [{"atoms": 20, "spacing_from_the_partners_first_layer_A": 2.33}], "pairs_across_the_interface": {"Co-Ru": {"shortest_A": 2.32, "within_3.26_A": {"pairs_per_nm2": 27.1, "mean_A": 2.82}}, "Si-Ru": {"shortest_A": 2.28, "within_3.08_A": {"pairs_per_nm2": 25.0, "mean_A": 2.67}}}, "work_of_separation_J_m2": 3.57, "work_of_parting_one_layer_within_the_wire_J_m2": 3.4, "doubts": ["Some of these results are doubtful; see the notes after them."], "found_by": "learned potentials' searches over translations and the number of the wire's formula units, with the lowest forms relaxed in r²SCAN. The orientation and termination were chosen, and the interface was kept sharp.", "notes_on_the_results": {"doubts": ["It has an electronic state 0.23 eV a cell below the one in which it was relaxed."]}}, "doubts": ["Some of these results are doubtful; see the notes after them."], "in_the_perfect_crystal": [{"form": "in place of Co", "r²SCAN": {"site_without_the_guest": {"neighbours": "7 Si at a mean 2.35 Å and 6 Co at a mean 2.70 Å", "Voronoi_volume_A3": 10.5}, "guest_off_that_site_A": 0.69, "guest_to_neighbours_A": {"Co": [2.15, 2.23], "Si": [2.23, 2.27, 2.38, 2.55, 2.57]}, "guest_Voronoi_volume_A3": 11.4, "largest_move_of_the_host_A": 0.28, "guest_Bader_charge_e": -1.32}}], "at_the_interface": [{"form": "in place of Co, 0.4 Å from the plane", "such_places_per_nm2": 1.04, "r²SCAN": {"site_without_the_guest": {"neighbours": "5 Si at a mean 2.31 Å, 2 Ru at a mean 2.52 Å and 3 Co at a mean 2.61 Å", "Voronoi_volume_A3": 11.0}, "guest_off_that_site_A": 1.01, "guest_to_neighbours_A": {"Co": [2.14], "Ru": [2.16, 2.23, 2.27], "Si": [2.3, 2.57]}, "guest_Voronoi_volume_A3": 11.9, "largest_move_of_the_host_A": 0.32, "guest_Bader_charge_e": -0.81, "segregation_energy_eV": -3.53}}, {"form": "off its site, 0.4 Å from the plane, with one Co site left empty 1.8 Å away", "such_places_per_nm2": 1.04, "r²SCAN": {"site_without_the_guest": {"neighbours": "5 Si at a mean 2.33 Å, 3 Ru at a mean 2.65 Å and 3 Co at a mean 2.65 Å", "Voronoi_volume_A3": 11.2}, "guest_off_that_site_A": 1.75, "guest_to_neighbours_A": {"Co": [2.14], "Si": [2.14], "Ru": [2.16, 2.26, 2.3]}, "guest_Voronoi_volume_A3": 12.4, "largest_move_of_the_host_A": 0.8, "guest_Bader_charge_e": -0.94, "segregation_energy_eV": -3.29}}, {"form": "in place of Co, 0.5 Å from the plane (the roomiest site)", "such_places_per_nm2": 1.04, "r²SCAN": {"site_without_the_guest": {"neighbours": "6 Si at a mean 2.37 Å, 5 Co at a mean 2.74 Å and 4 Ru at a mean 3.33 Å", "Voronoi_volume_A3": 12.0}, "guest_off_that_site_A": 1.31, "guest_to_neighbours_A": {"Co": [2.24], "Ru": [2.25, 2.29, 2.29], "Si": [2.41, 2.46, 2.67]}, "guest_Voronoi_volume_A3": 13.0, "largest_move_of_the_host_A": 0.58, "guest_Bader_charge_e": -0.74, "segregation_energy_eV": -3.25}}, {"form": "off its site, 0.5 Å from the plane, with one Co site left empty 2.0 Å away", "such_places_per_nm2": 1.04, "r²SCAN": {"site_without_the_guest": {"neighbours": "5 Si at a mean 2.30 Å, 3 Ru at a mean 2.66 Å and 3 Co at a mean 2.70 Å", "Voronoi_volume_A3": 11.1}, "guest_off_that_site_A": 1.97, "guest_to_neighbours_A": {"Co": [2.09], "Si": [2.15], "Ru": [2.15, 2.26, 2.48]}, "guest_Voronoi_volume_A3": 12.5, "largest_move_of_the_host_A": 0.45, "guest_Bader_charge_e": -0.94, "segregation_energy_eV": -3.13}}, {"form": "in place of Co, 0.5 Å from the plane", "such_places_per_nm2": 1.04, "r²SCAN": {"site_without_the_guest": {"neighbours": "5 Si at a mean 2.32 Å, 3 Ru at a mean 2.59 Å and 3 Co at a mean 2.66 Å", "Voronoi_volume_A3": 11.2}, "guest_off_that_site_A": 0.92, "guest_to_neighbours_A": {"Si": [2.18, 2.72], "Ru": [2.19, 2.21, 2.27], "Co": [2.35]}, "guest_Voronoi_volume_A3": 12.3, "largest_move_of_the_host_A": 0.48, "guest_Bader_charge_e": -0.89, "segregation_energy_eV": -2.9}}, {"form": "in place of Co, 0.5 Å from the plane", "such_places_per_nm2": 1.04, "r²SCAN": {"site_without_the_guest": {"neighbours": "5 Si at a mean 2.29 Å, 3 Ru at a mean 2.60 Å and 3 Co at a mean 2.60 Å", "Voronoi_volume_A3": 10.6}, "guest_off_that_site_A": 0.88, "guest_to_neighbours_A": {"Co": [2.16], "Ru": [2.19, 2.25, 2.3], "Si": [2.26, 2.58]}, "guest_Voronoi_volume_A3": 12.0, "largest_move_of_the_host_A": 0.57, "guest_Bader_charge_e": -0.86, "segregation_energy_eV": -2.83}}], "lowest_form": {"segregation_energy_eV": {"r²SCAN": -3.53, "PBEsol": -3.35, "RPBE": -3.16}, "agreement": "The methods agree on the sign. In r²SCAN, PBEsol and RPBE the interface binds the guest. They span 0.37 eV, or 10% of the largest."}, "cohesion": {"method": "The cell is parted between its two materials by 13 Å of vacuum, with a dipole correction, and relaxed. The change in the work of separation is the guest's energy on the faces less that in its lowest form at the interface (Rice and Wang's measure), so a positive one strengthens it and a negative one embrittles it. This is ideal brittle parting, with no plasticity, and it matters only as far as the guest gathers there. r²SCAN relaxed 4 of the potential's forms on the faces. The two materials stay joined at the cell's second interface.", "lab_check": "This sort missed its lab check, of the sign of a guest's effect on adhesion. With the guest in the lowest form that counted on either face, r²SCAN (in some cases r²SCAN+rVV10) had the right sign in 12 of 13 cases where it lowers a measured adhesion, and in 6 of 11 where it raises one (3 of 11 before we found values on oxides' faces unsound, and stopped counting them). With the guest kept on the wire's face those were 9 of 13 and 9 of 11. Most of the measurements are loose, and a bare face can be far more reactive than a real one.", "doubts": ["Some of these results are doubtful; see the notes after them."], "with_the_guest_on_the_face_of_the_wire": {"form": "1.2 Å beyond the outermost plane of the face of CoSi, with one Co site left empty 2.8 Å away", "r²SCAN": {"site_without_the_guest": {"neighbours": "5 Si at a mean 2.30 Å and 3 Co at a mean 2.67 Å"}, "guest_off_that_site_A": 2.84, "guest_to_neighbours_A": {"Si": [2.2, 2.28], "Co": [2.53, 2.55]}, "largest_move_of_the_host_A": 0.25, "guest_Bader_charge_e": -1.12, "change_in_work_function_eV": -0.02, "segregation_energy_eV": -5.46}}, "with_the_guest_on_the_face_of_the_other_material": {"form": "1.6 Å beyond the outermost plane of the face of Ru, with one Co site left empty on the other face", "r²SCAN": {"site_without_the_guest": {"neighbours": "5 Si at a mean 2.30 Å and 3 Co at a mean 2.67 Å"}, "guest_to_neighbours_A": {"Ru": [2.3, 2.3, 2.3]}, "largest_move_of_the_host_A": 0.2, "guest_Bader_charge_e": -0.51, "change_in_work_function_eV": 0.07, "segregation_energy_eV": -6.82}, "change_in_work_of_separation_eV_per_guest": {"r²SCAN": -3.29, "PBEsol": -3.2, "RPBE": -3.15}}, "notes_on_the_results": {"doubts": ["In r²SCAN and RPBE, on the faces, the cell without the guest is magnetic, which may be an artefact.", "The clean CoSi parts more easily within itself, so this isn't where the joint would break, and its own atoms may also gain by staying on the other face."]}}, "structure": {"about": "The lowest form at the interface, relaxed in r²SCAN, in Å, from the guest outwards. The interface is normal to z.", "cell": [[8.764, 4.382, 0.0], [-4.382, 8.764, 0.0], [-0.445, -0.532, 22.014]], "atoms": "S 0.00 0.00 0.00; Co 0.60 -1.50 -1.41; Ru 1.58 0.23 1.46; Ru -1.42 1.18 1.26; Ru -0.68 -1.62 1.43; Si 1.62 0.91 -1.36; Si -1.87 -1.67 -0.57; Si -2.74 0.74 -0.93; Co -1.62 -0.49 -2.61; Si -1.37 2.85 -0.55; Ru 0.77 2.87 1.33; Si -0.71 1.62 -2.75; Si 2.92 -1.41 -0.57; Co 0.66 2.93 -1.49; Ru 1.91 -2.51 1.20; Ru -0.22 -0.06 3.53; Si 0.66 -0.58 -3.51; Ru -3.40 -0.63 1.22; Co -0.74 -3.61 -0.62; Co 3.71 0.75 -0.56; Co 2.81 -0.55 -2.68; Si -0.71 -2.76 -2.75; Si 1.48 -3.67 -1.06; Si 2.82 3.00 -0.50; Ru 3.40 1.98 1.57; Co 1.55 1.68 -3.62; Ru 1.77 1.69 3.53; Ru 4.02 -0.69 1.53; Co -3.84 -1.48 -1.49; Ru -0.83 2.56 3.48; Ru 2.39 -0.97 3.57; Ru -1.97 3.76 1.51; Ru -2.79 -3.32 1.25; Ru -0.11 -4.23 1.56; Ru 0.38 -2.71 3.59; Ru -2.31 -1.82 3.47; Ru -2.87 0.80 3.45; Ru -4.00 1.97 1.36; Co 1.56 -2.71 -3.58; Co -3.63 2.86 -1.38; Si 3.68 1.62 -2.77; Co -2.81 1.68 -3.63; Si -2.95 -3.69 -1.32; Co -1.58 3.86 -2.67; Co -0.64 0.74 -4.87; Co -4.94 0.73 -0.67; Co -0.68 5.04 -0.57; Si -3.71 -0.54 -3.54; Si 0.69 3.85 -3.56; Si -1.52 -1.39 -4.91; Co -2.84 -2.71 -3.60; Si 3.71 -2.78 -2.69; Si 1.55 5.13 -0.96; Co 5.07 -1.53 -1.32; Co 2.79 3.90 -2.69; Ru 2.74 4.62 1.47; Ru 1.21 4.29 3.55; Ru 0.20 5.52 1.56; Ru 4.48 0.80 3.60; Ru 2.96 -3.54 3.55; Co -1.56 -4.93 -2.69; Ru 1.31 0.20 5.69; Ru -1.33 1.11 5.58; Si 2.87 -1.40 -4.91; Ru -0.78 -1.52 5.61; Ru -1.71 -4.42 3.54; Si -1.50 3.00 -4.92; Co 0.63 -1.44 -5.77; Si -5.05 1.63 -2.75; Si 1.50 0.79 -5.74; Si -1.36 -5.85 -0.57; Ru -3.44 3.41 3.64; Co -0.63 -3.63 -4.86; Si 0.69 -4.95 -3.51; Ru -4.90 -0.88 3.55; Si 5.05 -0.60 -3.51; Co 3.75 0.74 -4.87; Ru 0.69 2.82 5.64; Si 2.87 3.00 -4.92; Si -2.87 0.80 -5.74; Ru 1.90 -2.40 5.71; Ru 5.03 -1.80 3.68; Ru -2.26 -5.92 1.54; Co 0.64 2.94 -5.79; Ru -3.35 -0.69 5.62; Ru -5.49 1.71 3.55; Ru 3.35 1.98 5.59; Ru 3.89 -0.65 5.68; Si 1.51 -3.58 -5.72; Ru -1.87 3.71 5.66; Co -3.75 -1.43 -5.78; Co -5.02 0.76 -4.88; Ru -0.19 -4.18 5.69; Co -0.64 5.14 -4.87; Ru -2.77 -3.29 5.68; Ru -3.94 1.92 5.68; Co 1.57 6.07 -3.61; Co -1.54 -0.52 -7.06; Si -0.67 1.62 -7.12; Si -2.88 -3.58 -5.73; Co -3.74 2.94 -5.78; Co 2.84 -0.52 -7.05; Si -0.67 -2.75 -7.10; Si -1.50 -5.77 -4.92; Ru -0.30 -0.04 7.75; Co 5.02 -1.44 -5.78; Ru 2.75 4.65 5.62; Ru 0.12 5.44 5.64; Si 1.51 5.18 -5.74; Si 0.70 -0.58 -7.92; Ru 1.85 1.75 7.66; Ru 0.27 -2.67 7.68; Si 3.71 1.63 -7.11; Co -1.53 3.86 -7.06; Ru -2.82 0.72 7.66; Co 1.58 1.68 -7.98; Ru -0.89 2.56 7.86; Ru -2.33 -1.80 7.79; Ru 2.38 -0.93 7.98; Ru -2.12 -5.90 5.70; Si 3.72 -2.77 -7.11; Co 2.84 3.86 -7.07; Co 1.58 -2.71 -7.96; Co -2.80 1.67 -7.97; Co -1.54 -4.90 -7.05; Si -3.67 -0.56 -7.94; Si 0.71 3.80 -7.93; Co -2.80 -2.69 -7.97; Si -5.05 1.62 -7.12; Ru 4.35 0.85 7.72; Ru 1.22 4.35 7.67; Ru 2.94 -3.56 7.79; Ru -3.43 3.52 7.75; Ru -5.03 -0.93 7.65; Ru -1.72 -4.43 7.91; Co -0.59 0.74 -9.25; Si 0.71 -4.94 -7.90; Ru 5.04 -1.86 7.65; Si 5.09 -0.56 -7.91; Si -1.47 -1.39 -9.35; Si 0.41 -1.12 9.73; Si 2.92 -1.40 -9.28; Ru -5.58 1.69 7.98; Co 1.15 1.09 9.76; Si -1.45 2.97 -9.33; Co -0.59 -3.62 -9.22; Co 3.80 0.76 -9.22; Co 1.58 6.05 -7.98; Si 2.92 2.98 -9.35; Si 1.54 0.78 -10.10; Si 0.33 3.37 9.72; Co 0.68 -1.46 -10.17; Si -1.07 1.17 10.18; Co 1.25 -3.29 9.79; Co -3.30 1.33 9.80; Si -3.96 -0.99 9.70; Co -4.98 0.74 -9.26; Si -2.82 0.82 -10.13; Co -0.57 5.12 -9.25; Co 0.68 2.93 -10.19; Co -1.87 -0.96 10.53; Si -1.01 -3.20 10.22; Co -3.17 -3.20 9.82; Si 1.57 -3.60 -10.08; Si 4.61 -0.93 9.74; Si 3.34 1.15 10.25; Co -3.72 -1.41 -10.18; Co 2.49 -1.00 10.66; Si -1.49 -5.76 -9.29; Si -2.84 -3.55 -10.08; Co -3.73 2.97 -10.09; Si 0.14 -5.37 9.88; Co -1.87 3.36 10.58; Co 2.48 3.35 10.49; Co 1.19 5.60 9.78; Co 5.06 -1.42 -10.13; Si 3.38 -3.26 10.44; Si 1.56 5.18 -10.12; Si -5.45 1.12 10.48; Co -1.97 -5.36 10.62"}, "notes_on_the_results": {"doubts": ["r²SCAN gives CoSi moments here that are probably that functional's error, and which have moved its values at such interfaces by up to about 30%. So the other methods are the better guide.", "In r²SCAN, at the interface, the cell without the guest is magnetic, which may be an artefact."]}, "run_times": ["relaxations with the learned potential PET-MAD, which propose the guest's sites, 3 runs (128 to 180 atoms): 89 to 471 s each on 16 vCPUs (AMD EPYC, Intel Xeon).", "r²SCAN relaxation, 15 runs (128 to 180 atoms): 78 to 3,128 s each on 8 vCPUs (AMD EPYC, Intel Xeon).", "r²SCAN single point, with a search for lower electronic states, in the DFT code, 4 runs (128 to 180 atoms): 32 to 241 s each on one H200.", "r²SCAN single point, with a search for lower electronic states, in the DFT code (128 atoms): 1,354 s on 16 vCPUs (Intel Xeon).", "PBEsol stresses of the perfect crystal, for its lattice, in the DFT code (8 atoms): 11 s on 16 vCPUs (AMD EPYC).", "PBEsol single point, with a search for lower electronic states, in the DFT code, 2 runs (128 atoms): 183 to 222 s each on 16 vCPUs (AMD EPYC, Intel Xeon).", "RPBE stresses of the perfect crystal, for its lattice, in the DFT code (8 atoms): 11 s on 16 vCPUs (AMD EPYC).", "RPBE single point, with a search for lower electronic states, in the DFT code, 2 runs (128 atoms): 271 to 595 s each on 16 vCPUs (AMD EPYC, Intel Xeon).", "r²SCAN single point, with a search for lower electronic states, in the DFT code, in which at least one calculation stopped for want of memory (180 atoms): 9,975 s on 16 vCPUs (AMD EPYC).", "r²SCAN single point, with a search for lower electronic states, in the DFT code, 6 runs (180 atoms): 2,127 to 4,870 s each on 32 vCPUs (AMD EPYC, AMD EPYC 9755, Intel Xeon).", "PBEsol single point, with a search for lower electronic states, in the DFT code, 3 runs (180 atoms): 23 to 41 s each on one H100.", "PBEsol single point, with a search for lower electronic states, in the DFT code, 2 runs (180 atoms): 18 to 30 s each on one H200.", "RPBE single point, with a search for lower electronic states, in the DFT code, 3 runs (180 atoms): 26 to 220 s each on one H100.", "RPBE single point, with a search for lower electronic states, in the DFT code, 2 runs (180 atoms): 23 to 43 s each on one H200.", "r²SCAN relaxation (180 atoms): 33 s on one H200.", "r²SCAN relaxation, 6 runs (180 to 432 atoms): 17 to 51 s each on one H100.", "r²SCAN single point, with a search for lower electronic states, in the DFT code, 5 runs (128 to 432 atoms): 41 to 209 s each on one H100."]}